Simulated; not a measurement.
{"formula": "Co2Zn11", "space_group": "I-43m", "property": "magnetic ground state among collinear orders", "method": {"name": "r²SCAN", "program": "dft", "known_error": "On metals of V to Ni other than oxides and halides in our tests, it told rightly whether a magnet has a net moment or is an antiferromagnet in 82 of 96, made strong magnets' net moments 14% too large on average, and gave moments to 13 of 22 that have no magnetic order. Its competing phases and elements may have used one too. Put on one zero, their energies agreed within 0.13 meV per atom in nine of ten, but about one magnetic run in fifty ended in another state."}, "notes": ["The moments are spins alone, and a site's is that within a sphere whose radius is about 0.4 of its atom's shortest bond.", "Moments that are too large can reverse the polarisation's sign, as they do in iron.", "In our tests r²SCAN made most magnetic metals' net moments too large, a few by over half. A weak moment can be several times too large, and even a large one may not be real."], "caution": "Some of these results are doubtful; see the notes after them.", "structure": {"cell": {"a": 8.837}, "sites": [["Co", "8c", 0.1727, 0.1727, 0.1727], ["Zn", "8c", 0.3964, 0.3964, 0.3964], ["Zn", "12e", 0.3552, 0, 0], ["Zn", "24g", 0.1949, 0.1949, 0.4524]], "relaxed_in": "r²SCAN", "starting_structure": "a measured one from the Crystallography Open Database"}, "values": {"magnetic_order": "ferromagnetic", "kind_of_order_is_decided_in_this_method": true, "net_moment_μB_per_formula_unit": 1.42, "magnetisation_T": 0.096, "site_moments_μB": {"Co": 0.87}, "spin_polarisation_at_fermi_level_percent": -58, "list_of_orders": [{"order": "parallel spins", "energy_meV_per_magnetic_atom": 0}, {"order": "spins opposed in 2/3 of the Co–Co pairs at 4.32 Å and half at 4.82 Å", "energy_meV_per_magnetic_atom": 20}, {"order": "spins opposed in 2/3 of the Co–Co pairs at 4.32 Å and 2/3 at 4.82 Å", "energy_meV_per_magnetic_atom": 25}, {"order": "spins opposed in half of the Co–Co pairs at 4.32 Å and 7/12 at 4.82 Å", "energy_meV_per_magnetic_atom": 26}]}, "ground_state": {"method": "r²SCAN", "program": "dft", "energy_above_hull_meV_per_atom": 0}, "notes_on_the_results": {"notes": ["By their coarse meshes of k-points, the list's energies can be several meV off.", "The polarisation is averaged over about 0.1 eV, and is negative since it favours the minority spin.", "This is the lowest state found from eight collinear starts. The list's distances and energies, per Co, are from rougher runs with fewer k-points, on the structure relaxed from parallel spins. With the two compared states relaxed and with the full k-points, the best other state lies 22 meV per Co higher. The list leaves out further states, from +34 up."]}}